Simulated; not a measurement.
{"formula": "K3Bi2PuS6", "space_group": "C2/m", "property": "orbital make-up of the electronic states", "method": {"name": "r²SCAN+rVV10, with Löwdin's projections of the states", "program": "our DFT code", "known_error": "In our tests on 61 crystals, our DFT code and VASP agreed within 0.05 eV on a centre and 1 point on a share nine times in ten, but another choice of orbitals often changes a share by 10 to 60% of itself, and typically moves a centre by 0.1 eV, or by 0.3 for an early metal's d and 0.7 for a metal's p."}, "notes": ["Our DFT code projects the states on free atoms' orbitals, made orthogonal by Löwdin's method, and our own script averages over energy, so counts and shares are approximate.", "A shell's centre is the mean energy of the middle 80% of its filled states, over all its element's atoms, and its marks are the means around their 10% and 90% points. Its count includes its share of the bonds, so a formally empty shell has one too.", "Energies are from the valence-band top, and states are counted down to −12 eV, or −17 for K 3p, Bi 6s, Bi 6p, Pu 6d and S 3p. A shell may have gaps between its marks, so its centre is a mean and needn't be a level. Weight in a distant band can pull a mark far out, and the centre too.", "In reality the 5f states of Pu are much changed by spin–orbit coupling and by correlation, which are left out, so their figures are only a rough guide.", "The shares of the highest filled and the lowest empty state are means over any states that are degenerate with them. Those within 0.3 eV can differ, since a flatter band nearby can outweigh that state.", "The rest of the states lies in shells that aren't named, such as most elements' outer s, or in no orbital, as between the atoms. Most metals' empty p shells aren't projected on, so their neighbours' counts and shares take in part of that weight.", "The d shell of Pu is wide enough to take in part of the neighbours' states, so its weight in the filled states can be too high.", "These states are calculated without spin–orbit coupling, which would split Bi 6p.", "The remaining notes are on the crystal's structure and ground state.", "A partly filled 5f shell has several states in r²SCAN, and a calculation can end in one that is up to 0.1 eV per atom above the lowest, with another gap and another ranking of the magnetic orders.", "r²SCAN puts the filled 5f levels of plutonium too high and the empty ones too low, so the real gap may be much wider than r²SCAN's.", "The ground state's two gaps alone don't show whether spin–orbit coupling has inverted the bands.", "With spin–orbit coupling a gap in r²SCAN+rVV10 is usually too narrow, unless the bands are inverted, so it needn't be nearer the real one than the gap without.", "r²SCAN+rVV10 can choose the wrong magnetic order, or give one to a crystal that really has none."], "caution": "The crystal's structure or ground state is in some doubt; see the notes after the results.", "structure": {"cell": {"a": 7.156, "b": 12.364, "c": 7.662, "beta": 108.19}, "sites": [["K", "2a", 0, 0, 0], ["K", "4g", 0, 0.3312, 0], ["Bi", "4h", 0, 0.1665, 0.5], ["Pu", "2d", 0, 0.5, 0.5], ["S", "4i", 0.2389, 0, 0.713], ["S", "8j", 0.2359, 0.3348, 0.7104]], "relaxed_in": "r²SCAN+rVV10", "starting_structure": "a calculated one from the Alexandria database"}, "values": {"filled_shells": {"K 3p": {"electrons_per_atom": 6.0, "centre_eV": -14.08, "lower_mark_eV": -14.3, "upper_mark_eV": -13.7}, "Bi 6s": {"electrons_per_atom": 2.0, "centre_eV": -10.44, "lower_mark_eV": -13.9, "upper_mark_eV": -3.0}, "Bi 6p": {"electrons_per_atom": 2.1, "centre_eV": null, "lower_mark_eV": null, "upper_mark_eV": -3.3}, "Pu 6d": {"electrons_per_atom": 2.0, "centre_eV": null, "lower_mark_eV": null, "upper_mark_eV": -1.8}, "Pu 5f": {"electrons_per_atom": 5.3, "centre_eV": -0.55, "lower_mark_eV": -2.0, "upper_mark_eV": 0.0}, "S 3p": {"electrons_per_atom": 4.8, "centre_eV": -2.75, "lower_mark_eV": -4.5, "upper_mark_eV": -1.7}}, "shares_within_0.3_eV_of_the_valence_band_top_percent": {"Pu 5f": 93, "S 3p": 6, "Bi 6p": 1, "the rest": 1}, "shares_within_0.3_eV_of_the_conduction_band_bottom_percent": {"Pu 5f": 86, "S 3p": 9, "Bi 6p": 2, "the rest": 3}, "shares_of_the_highest_filled_state_percent": {"Pu 5f": 99, "S 3p": 1}, "shares_of_the_lowest_empty_state_percent": {"Pu 5f": 84, "S 3p": 9, "Bi 6p": 5, "the rest": 3}}, "ground_state": {"method": "r²SCAN+rVV10", "program": "our DFT code", "energy_above_hull_meV_per_atom": 0, "magnetic_order": "antiferromagnetic"}, "notes_on_the_results": {"notes": ["Part of Bi 6p lies far down, among the s bands, which pull its lower mark down to −12.0 eV, and can pull its centre too, which comes out at −4.88 eV, so neither is given as a value.", "Part of Pu 6d lies far down, among the s bands, which pull its lower mark down to −13.2 eV, and can pull its centre too, which comes out at −5.50 eV, so neither is given as a value.", "The highest energy at which K 3p holds most of the states is −13.71 eV, with no empty range between that and the next filled states.", "The remaining notes are on the crystal's structure and ground state.", "The ground state's moments on plutonium are the spins alone, without the orbital moments that spin–orbit coupling brings. The real moments on plutonium, and their order, may be quite different, or they may vanish."]}, "run_times": {"this_property": ["Our DFT code, r²SCAN+rVV10 single point with density of states (24 atoms, 36 k-points, 288-point k-mesh for the density of states, spin-polarised): 3.5 min on 16 vCPUs (Intel Xeon)."]}}